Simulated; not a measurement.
{"formula": "MgMnSnF6", "space_group": "P312", "property": "magnetic ground state among collinear orders", "method": {"name": "r²SCAN+U (U = 1.7 eV on Mn)", "program": "dft", "known_error": "On oxides and halides with a U in our tests, it told rightly whether a magnet has a net moment or is an antiferromagnet in 158 of 184, missed measured ordered moments by 0.3 μB on average, and gave an order to 10 of 11 that really have none. Its competing phases and elements may have used one too. Put on one zero, their energies agreed within 0.13 meV per atom in nine of ten, but about one magnetic run in fifty ended in another state."}, "notes": ["The moments are spins alone, and a site's is that within a sphere whose radius is about 0.4 of its atom's shortest bond.", "The values with spin–orbit coupling rest on a further run, with no atom moved and the spins started along c. All the others leave it out.", "In our tests on five chlorides and bromides, the gap in r²SCAN with a U was up to 1.5 eV too narrow. We have tested no fluoride, whose gap may be several eV too narrow."], "caution": "Some of these results are doubtful; see the notes after them.", "structure": {"cell": {"a": 5.43, "c": 5.032}, "sites": [["Mg", "1a", 0, 0, 0], ["Mn", "1c", "1/3", "2/3", 0], ["Sn", "1f", "2/3", "1/3", 0.5], ["F", "6l", 0.0189, 0.3161, 0.7831]], "relaxed_in": "r²SCAN+U (U = 1.7 eV on Mn)", "starting_structure": "a calculated one from the Alexandria database"}, "values": {"magnetic_order": "ferromagnetic", "kind_of_order_is_decided_in_this_method": false, "net_moment_μB_per_formula_unit": 5.0, "magnetisation_T": 0.45, "site_moments_μB": {"Mn": 4.26}, "with_spin_orbit": {"sizes_of_spin_moments_μB": {"Mn": 4.26}, "net_spin_moment_μB_per_formula_unit": 5.0}, "without_it_on_the_same_k_points": {"sizes_of_spin_moments_μB": {"Mn": 4.26}, "net_spin_moment_μB_per_formula_unit": 5.0}, "list_of_orders": [{"order": "spins opposed in all of the Mn–Mn pairs at 5.03 Å and none at 5.43 Å", "energy_meV_per_magnetic_atom": -0.3}, {"order": "spins opposed in all of the Mn–Mn pairs at 5.03 Å and 2/3 at 5.43 Å", "energy_meV_per_magnetic_atom": -0.2}, {"order": "spins opposed in half of the Mn–Mn pairs at 5.03 Å and 2/3 at 5.43 Å", "energy_meV_per_magnetic_atom": -0.1}, {"order": "parallel spins", "energy_meV_per_magnetic_atom": 0}]}, "ground_state": {"method": "r²SCAN+U", "program": "dft", "energy_above_hull_meV_per_atom": 69}, "notes_on_the_results": {"notes": ["By their coarse meshes of k-points, the list's energies can be several meV off.", "The lowest orders that were compared lie within 1 meV per magnetic atom of each other, so in this method the crystal would order only below about 10 K, if at all, unless other pairs of spins couple more strongly.", "The magnetic order is undecided, since the lowest states are too close to rank with confidence. One of them has opposed spins and no net moment, and the values are for another.", "No state is clearly lower than this one, of those found from five collinear starts. The list's distances and energies, per Mn, are from rougher runs with fewer k-points, on the structure relaxed from parallel spins. With the full k-points, and relaxed only where that promised a gain, the best other state lies 0.3 meV per Mn lower. That is so slight that parallel spins are shown by convention. The gap depends on the order: in r²SCAN+U and on the same k-points, another state, with opposed spins and no net moment, has a gap that is 0.28 eV wider. The list leaves out further states, from 0.0 up."]}}